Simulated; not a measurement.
{"formula": "C4H7InO5", "space_group": "Cmcm", "property": "surface energy and band edges", "of": {"face": "(0 1 0)", "termination": "2 H (out of C2H2), with 2 C (out of C2H2) at 1.00 Å, 4 H at 1.10 Å, H at 1.74 Å, 2 C at 2.00 Å, 4 O at 2.38 Å, O at 2.70 Å, 2 H (out of C2H2) at 3.26 Å, 2 In at 3.74 Å, 2 C (out of C2H2) at 4.26 Å and 4 H at 4.36 Å beneath it as cut"}, "method": {"name": "r²SCAN+rVV10 on a slab, with HSE06 for the band edges that are marked so", "program": "dft", "known_error": "In our tests on ten faces, ionisation energies were on average 0.4 eV off in HSE06 and 0.8 in r²SCAN, and up to 1.1 and 1.7 too low (MgO), and seven faces' affinities 0.3 and 0.4 eV off on average, and up to 0.9 and 1.2; the surface energy is untested."}, "notes": ["Layers, chains or molecules can stay where the learned potential left them, with forces under the limit, so the outer atoms' moves are unsure.", "The cut isn't flat, but goes round some atoms.", "The cut breaks no bond between nearest neighbours.", "The slab is bare and stoichiometric. A learned potential (PET-OMat) chose its cut and starting positions, from which r²SCAN+rVV10 relaxed it, with its middle held. A reconstruction may have been missed.", "The remaining notes are on the crystal's structure and ground state.", "The gap in r²SCAN+rVV10 is typically 20 to 30% too narrow, by our tests."], "structure": {"cell": {"a": 14.525, "b": 6.527, "c": 7.29}, "sites": [["In", "4a", 0, 0, 0], ["H", "4c", 0, 0.3067, 0.25], ["H", "8g", 0.1811, 0.4272, 0.25], ["H", "16h", 0.2542, 0.4045, 0.6272], ["C", "8g", 0.1355, 0.7337, 0.25], ["C", "8g", 0.2122, 0.5799, 0.25], ["O", "4c", 0, 0.1596, 0.25], ["O", "16h", 0.1056, 0.2088, 0.5955]], "relaxed_in": "r²SCAN+rVV10", "starting_structure": "a measured one from the Crystallography Open Database", "slab": {"atoms": 204, "thickness_A": 19.6, "surface_cell": {"a": 7.29, "b": 14.53, "gamma": 90.0}}}, "values": {"surface_energy_J_per_m2": 0.15, "ionisation_energy_eV": 6.01, "electron_affinity_eV": 0.94, "ionisation_energy_hse06_eV": 6.79, "electron_affinity_hse06_eV": 0.52, "gap_at_face_eV": 5.07, "tensile_surface_stress_averaged_over_directions_N_per_m": 0.0, "outer_atoms_move_out_from_slab_middle_A": {"H": 0.13}}, "ground_state": {"method": "r²SCAN+rVV10", "program": "dft", "energy_above_hull_meV_per_atom": 113, "magnetic_order": "none"}, "run_times": {"this_property": ["The learned potential PET-OMat, first guess at the structure, which DFT may not use (34 atoms): 10 s on 4 vCPUs (Intel Xeon).", "The learned potential PET-OMat, screening and relaxations of candidate slabs, 4 runs: from 13 s (at most 128 atoms) to 12 min (at most 128 atoms, 6 faces) on 16 vCPUs (AMD EPYC), summing to 32 min.", "r²SCAN+rVV10 relaxation in a fixed cell, 4 runs (cell with vacuum): from 41 s (102 atoms, 9 k-points, 9 steps) to 1.8 min (204 atoms, 6 k-points, 9 steps) on 16 vCPUs (AMD EPYC), summing to 4.2 min.", "r²SCAN+rVV10 single point, 6 runs (cell with vacuum): from 14 s (68 atoms, 4 k-points) to 48 s (204 atoms, 6 k-points) on 16 vCPUs (AMD EPYC), summing to 2.7 min.", "r²SCAN+rVV10 single point, 2 runs (34 atoms): 15 s (45 k-points) and 15 s (48 k-points) on 4 vCPUs.", "r²SCAN+rVV10 single point with band energies, 2 runs (cell with vacuum): 36 s (102 atoms, 9 k-points, bands at 16 k-points) and 2.1 min (204 atoms, 6 k-points, bands at 14 k-points) on 16 vCPUs (AMD EPYC).", "r²SCAN+rVV10 single point with band energies, 2 runs (34 atoms, bands at 1 k-point): 11 s (3×3×3 k-mesh) and 13 s (36 k-points) on 4 vCPUs (AMD EPYC).", "HSE06 single point with band energies (34 atoms, 3×3×3 k-mesh, bands at 1 k-point): 12 s on 16 vCPUs (AMD EPYC).", "HSE06 single point, 2 runs (cell with vacuum): 52 s (68 atoms, 4 k-points) and 93 s (136 atoms, 2 k-points) on 16 vCPUs (AMD EPYC).", "Together these used 12 vCPU-hours.", "These runs were for 2 cuts of its faces together."]}}